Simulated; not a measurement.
{"formula": "C10H4Br4N2", "space_group": "Cc", "property": "electric field gradients and quadrupole couplings", "method": {"name": "r²SCAN+rVV10", "program": "dft", "known_error": "In our tests on 74 crystals, 83 quadrupole couplings of various elements lay typically 10% from the measured ones, and within 25% four times in five, though small ones can be far off."}, "notes": ["The gradients are for atoms at rest. Vzz is the tensor's principal value of largest size. A coupling is the size of eQVzz/h, for the isotope's tabulated quadrupole moment Q (Stone, IAEA, INDC(NDS)-0833, 2021). A site's number counts its element's sites in the structure's order.", "Our tests had no ²H, and no ¹⁴N in a molecule. Where water or a CH₃, NH₃ or NH₄ group turns, a measured coupling is an average, and can be far smaller.", "The remaining notes are on the crystal's structure and ground state.", "In a crystal of molecules, the gap in r²SCAN+rVV10 was typically 35 to 45% narrower than by G₀W₀ in our tests."], "structure": {"cell": {"a": 7.974, "b": 20.339, "c": 8.208, "beta": 116.44}, "sites": [["C", "4a", 0, 0.0086, 0], ["C", "4a", 0.0271, 0.0761, 0.0345], ["C", "4a", 0.1874, 0.0937, 0.1916], ["C", "4a", 0.2186, 0.3125, 0.1539], ["C", "4a", 0.2257, 0.275, 0.4142], ["C", "4a", 0.2637, 0.0185, 0.7509], ["C", "4a", 0.3097, 0.0465, 0.303], ["C", "4a", 0.3393, 0.3259, 0.5164], ["C", "4a", 0.3356, 0.3651, 0.2381], ["C", "4a", 0.3967, 0.3719, 0.4255], ["H", "4a", 0.2155, 0.1455, 0.2244], ["H", "4a", 0.384, 0.3291, 0.6614], ["H", "4a", 0.3809, 0.3982, 0.1624], ["H", "4a", 0.4346, 0.0595, 0.4244], ["N", "4a", 0.1136, 0.0373, 0.6049], ["N", "4a", 0.1647, 0.268, 0.2375], ["Br", "4a", 0.1304, 0.2989, 0.8991], ["Br", "4a", 0.1583, 0.2074, 0.5336], ["Br", "4a", 0.2821, 0.4761, 0.7984], ["Br", "4a", 0.4229, 0.0871, 0.8956]], "relaxed_in": "r²SCAN+rVV10", "starting_structure": "a measured one from the Crystallography Open Database"}, "values": {"sites": {"C1": {"Vzz_1e21_V_per_m2": -2.28, "asymmetry": 0.38}, "C2": {"Vzz_1e21_V_per_m2": 1.84, "asymmetry": 0.42}, "C3": {"Vzz_1e21_V_per_m2": 3.78, "asymmetry": 0.17}, "C4": {"Vzz_1e21_V_per_m2": -2.52, "asymmetry": 0.36}, "C5": {"Vzz_1e21_V_per_m2": -2.55, "asymmetry": 0.3}, "C6": {"Vzz_1e21_V_per_m2": -2.59, "asymmetry": 0.33}, "C7": {"Vzz_1e21_V_per_m2": 2.47, "asymmetry": 0.32}, "C8": {"Vzz_1e21_V_per_m2": 2.4, "asymmetry": 0.28}, "C9": {"Vzz_1e21_V_per_m2": 2.31, "asymmetry": 0.35}, "C10": {"Vzz_1e21_V_per_m2": 2.95, "asymmetry": 0.4}, "H1": {"Vzz_1e21_V_per_m2": 2.74, "asymmetry": 0.05, "isotope": "2H", "quadrupole_coupling_size_MHz": 0.189, "highest_NQR_line_MHz": 0.144}, "H2": {"Vzz_1e21_V_per_m2": 2.83, "asymmetry": 0.08, "isotope": "2H", "quadrupole_coupling_size_MHz": 0.195, "highest_NQR_line_MHz": 0.15}, "H3": {"Vzz_1e21_V_per_m2": 2.82, "asymmetry": 0.08, "isotope": "2H", "quadrupole_coupling_size_MHz": 0.195, "highest_NQR_line_MHz": 0.15}, "H4": {"Vzz_1e21_V_per_m2": 2.87, "asymmetry": 0.07, "isotope": "2H", "quadrupole_coupling_size_MHz": 0.198, "highest_NQR_line_MHz": 0.152}, "N1": {"Vzz_1e21_V_per_m2": -9.28, "asymmetry": 0.02, "isotope": "14N", "quadrupole_coupling_size_MHz": 4.59, "highest_NQR_line_MHz": 3.46}, "N2": {"Vzz_1e21_V_per_m2": -9.19, "asymmetry": 0.02, "isotope": "14N", "quadrupole_coupling_size_MHz": 4.54, "highest_NQR_line_MHz": 3.43}, "Br1": {"Vzz_1e21_V_per_m2": 74.1, "asymmetry": 0.14, "Vzz_axis": "towards a neighbouring C", "isotope": "79Br", "quadrupole_coupling_size_MHz": 553, "highest_NQR_line_MHz": 277}, "Br2": {"Vzz_1e21_V_per_m2": 73.4, "asymmetry": 0.15, "Vzz_axis": "towards a neighbouring C", "isotope": "79Br", "quadrupole_coupling_size_MHz": 548, "highest_NQR_line_MHz": 275}, "Br3": {"Vzz_1e21_V_per_m2": 74.7, "asymmetry": 0.16, "Vzz_axis": "towards a neighbouring C", "isotope": "79Br", "quadrupole_coupling_size_MHz": 557, "highest_NQR_line_MHz": 280}, "Br4": {"Vzz_1e21_V_per_m2": 73.6, "asymmetry": 0.12, "Vzz_axis": "towards a neighbouring C", "isotope": "79Br", "quadrupole_coupling_size_MHz": 549, "highest_NQR_line_MHz": 275}}}, "ground_state": {"method": "r²SCAN+rVV10", "program": "dft", "energy_above_hull_meV_per_atom": 294, "magnetic_order": "none"}, "notes_on_the_results": {"notes": ["By Löwdin's projections, Br1's p orbital along the axis of Vzz holds 1.20 electrons, and the two across it 1.94 each on average; Br3's p orbital along the axis of Vzz holds 1.19 electrons, and the two across it 1.93 each on average; Br4's p orbital along the axis of Vzz holds 1.20 electrons, and the two across it 1.93 each on average. These counts move charge from anions to cations, so they compare only between sites with like neighbours, and to about 0.03 electron. In our tests such counts followed large changes of a gradient, but not always those of about 10%."]}, "run_times": {"this_property": ["r²SCAN+rVV10 single point with electric field gradients (40 atoms, 75 k-points): 17 s on 16 vCPUs (AMD EPYC).", "r²SCAN+rVV10 single point (40 atoms, 75 k-points): 50 s on 16 vCPUs (Intel Xeon).", "Together these used 18 vCPU-minutes."]}}